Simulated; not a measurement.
{"formula": "Ca3CoScO6", "space_group": "R-3c", "property": "large polarons", "method": {"name": "r²SCAN+U (U = 2.3 eV on Co), by Fröhlich's model and Feynman's solution of it, from the band masses, the Born charges and the vibrations at Γ", "program": "dft", "known_error": "In our tests on six simple semiconductors and halides, the electrons' coupling lay within 20% of the value that follows from measurements in five (listed by Devreese, arXiv:cond-mat/0004497) and was half of it in CuCl (whose measured phonon we took from memory), and holes, edges of d or f bands and compounds of Pb, Bi or Po weren't tested."}, "notes": ["Masses are in electron masses, at the polar phonons' energy from each band edge, and α is the Fröhlich coupling. The model leaves out short-range forces, which can trap a carrier whatever its α.", "Here k is in the reciprocal vectors of the cell that is given.", "The remaining notes are on the crystal's structure and ground state.", "In a compound of low-spin Fe, Co or Ni without moments, the gap in r²SCAN+U can be too wide as well as too narrow."], "caution": "Some of these results are doubtful; see the notes after them.", "structure": {"cell": {"a": 9.146, "c": 10.512}, "sites": [["Ca", "18e", 0.3683, 0, 0.25], ["Co", "6b", 0, 0, 0], ["Sc", "6a", 0, 0, 0.25], ["O", "36f", 0.0233, 0.178, 0.3881]], "relaxed_in": "r²SCAN+U (U = 2.3 eV on Co)", "starting_structure": "a calculated one from the Materials Project"}, "values": {"electron_frohlich_coupling": null, "electron_polaron_binding_meV": null, "electron_polaron_mass_m_e": null, "hole_frohlich_coupling": 3.77, "hole_polaron_binding_meV": 266, "hole_polaron_mass_m_e": 7.1, "mean_longitudinal_polar_phonon_meV": 67}, "ground_state": {"method": "r²SCAN+U", "program": "dft", "energy_above_hull_meV_per_atom": 0, "magnetic_order": "none"}, "notes_on_the_results": {"notes": ["ε∞ is 4.33 and ε₀ is 13.7, and 1/ε∞ − 1/ε₀, as a mean over directions, is 0.158. The longitudinal polar modes that screen most lie between 40 and 83 meV.", "Electrons, at a point near k = (0.4, 0, 0.57): by our interpolation, one of their bands is flat, or curves the other way, in some direction, so no mass is given, and the model isn't applied.", "Holes, at Γ: the conductivity mass is 3.0, and α uses ⟨√m⟩² = 2.7. Summed over the polar modes, α is 3.77, and with a mean phonon of 67 meV the length √(ħ/2mω) is 4.6 Å. The polaron is bound by 266 meV, and its mass is 7.1. So heavy a carrier, with so short a length, may really be a small polaron, which this model doesn't describe.", "Each band within 0.12 eV of an edge is calculated out to 0.4 Å⁻¹ from it, and interpolated smoothly between the calculated directions. The conductivity mass is from the carriers' mean squared speed in those bands, by Boltzmann's weights. Their kT is set to two fifths of the phonons' energy, so that a parabolic band's current would be carried at that energy.", "For the coupling and the range of masses, a band is taken as a parabola in each direction, which understates α and the polaron's mass where it flattens further out. Where it doesn't reach the phonons' energy, the parabola is fitted where it comes nearest to that, and is rough. In the coupling, a split-off band counts by its Boltzmann factor at 300 K, or is left out if it's over 0.04 eV away and flat in some direction. A polaron's mass is the conductivity mass times the factor that Feynman's whole solution gives for the ellipsoid that best fits its band."]}, "run_times": {"this_property": ["r²SCAN+U DFPT Γ-point phonons, permittivity and Born charges with their ground state (22 atoms, 54 k-points): 4.4 min on 16 vCPUs (AMD EPYC).", "r²SCAN+U single point with band energies, 2 runs (22 atoms, 175 k-points): 12 s (bands at 56 k-points) and 24 s (bands at 197 k-points) on 16 vCPUs.", "r²SCAN+U single point with band energies, 4 runs (22 atoms, 175 k-points): from 16 s to 18 s (both of those: bands at 3 k-points) on 4 vCPUs (AMD EPYC), summing to 68 s.", "Together these used 84 vCPU-minutes."]}}